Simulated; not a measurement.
{"formula": "RuW2Se4", "space_group": "P-1", "property": "Mössbauer parameters", "of": {"nucleus": "99Ru"}, "method": {"name": "r²SCAN", "program": "dft", "known_error": "In our tests its isomer shifts missed 11 measured ones by 0.06 mm/s on average, of a range of 1.9."}, "notes": ["The parameters are for atoms at rest. Velocities are for the γ ray of 89.4 keV. The coupling is eQVzz, for the excited level's tabulated quadrupole moment Q of +231 mb (Stone, IAEA, INDC(NDS)-0833, 2021).", "The isomer shift is against Ru metal, from the density at the nucleus by a straight line that is fitted to the measured shifts of 11 sites. Four of those are complex ions, which we calculated in salts of our own choice. We haven't compared this nucleus's calculated couplings with measured ones.", "Spin–orbit coupling is left out, which can move the gradients at and beside W. In our tests it moved some heavy elements' by next to nothing, and Bi's in Bi₂Se₃ by over half."], "structure": {"cell": {"a": 6.695, "b": 6.688, "c": 6.844, "alpha": 94.29, "beta": 92.15, "gamma": 94.02}, "sites": [["Ru", "2i", 0.0899, 0.4492, 0.2634], ["W", "2i", 0.0418, 0.2358, 0.9101], ["W", "2i", 0.2633, 0.5847, 0.9485], ["Se", "2i", 0.1276, 0.8717, 0.7701], ["Se", "2i", 0.217, 0.3774, 0.6194], ["Se", "2i", 0.2881, 0.7789, 0.2833], ["Se", "2i", 0.3703, 0.2677, 0.1213]], "relaxed_in": "r²SCAN", "starting_structure": "a guess, made by putting other elements into another crystal's structure, and relaxing or resizing it with learned potentials"}, "values": {"sites": {"Ru": {"isomer_shift_mm_per_s": -0.42, "quadrupole_coupling_mm_per_s": -0.26, "Vzz_1e21_V_per_m2": -3.41, "asymmetry": 0.79, "Vzz_axis": "towards a neighbouring Se"}}}, "ground_state": {"method": "r²SCAN", "program": "dft", "energy_above_hull_meV_per_atom": 0, "magnetic_order": "none"}, "notes_on_the_results": {"notes": ["By Löwdin's projections, Ru's d orbitals hold 7.22 electrons, and dxy + dx²−y² − (dxz + dyz)/2 − dz² is −0.02, with z along the axis of Vzz. These counts move charge from anions to cations, so they compare only between sites with like neighbours, and to about 0.03 electron. A positive imbalance makes Vzz more positive, but uneven p orbitals, which aren't counted, often outweigh it.", "The remaining notes are on the crystal's structure and ground state.", "At its size, the gap in r²SCAN is typically 20 to 40% too narrow, by our tests, and can be under half the real one."]}, "run_times": {"this_property": ["r²SCAN single point with electric field gradients (14 atoms, 128 k-points): 18 s on 16 vCPUs (AMD EPYC).", "r²SCAN single point (14 atoms, 128 k-points): 26 s on 16 vCPUs (AMD EPYC).", "Together these used 12 vCPU-minutes."]}}